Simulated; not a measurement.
{"formula": "Y2(CN2)3", "space_group": "C2/m", "property": "relaxed structure and formation energy", "method": {"name": "r²SCAN", "program": "dft", "known_error": "On compounds other than oxides and halides in our tests, it missed measured formation enthalpies by 0.06 eV per atom and volumes by 1.6% on average. Its competing phases and elements may have used one too. Put on one zero, their energies agreed within 0.13 meV per atom in nine of ten, but about one magnetic run in fifty ended in another state."}, "notes": ["A learned potential took the relaxation's first steps, and DFT finished it. No distortion of lower symmetry was looked for, except any that an order of spins or orbitals brings, so the crystal may be unstable against one.", "The hull is built from a list of measured and predicted phases of these elements, in the same method. Most of those were relaxed by a learned potential and then loosely by DFT, which in a few left the potential's cell as it was.", "In our tests the cohesive energies of 22 transition metals missed by 0.4 eV per atom on average, and a compound carries its elements' errors in proportion.", "A label such as C1 counts that element's sites, in the structure's order.", "The formation energy is relative to hcp Y (ferromagnetic in r²SCAN, unlike the real metal; the moments lower that metal by about 40 meV per Y atom), graphite and N₂ molecules.", "The gap in r²SCAN is typically 20 to 30% too narrow, by our tests."], "values": {"formation_energy_eV_per_atom": -0.935, "energy_above_hull_meV_per_atom": 0, "cohesive_energy_eV_per_atom": 6.37, "band_gap_eV": 2.78, "gap_is_direct": false, "least_direct_gap_eV": 2.97, "density_g_per_cm3": 3.53, "volume_Å3_per_atom": 12.75, "magnetic_order": "none", "dimensions_of_bonding": 3, "is_polar": false, "nearest_neighbours_Å": {"C–N": 1.21, "Y–N": 2.34}, "neighbours": {"Y": "7 N at 2.34 to 2.51 Å", "C1": "2 N at 1.22 Å (180° apart)", "C2": "2 N at 1.21 and 1.24 Å (178° apart)", "N1": "1 C at 1.22 Å and 2 Y at 2.34 and 2.41 Å", "N2": "1 C at 1.24 Å and 3 Y (2 at 2.44 and 1 at 2.51 Å)", "N3": "1 C at 1.21 Å and 2 Y at 2.43 Å"}, "shortest_distances_of_other_pairs_Å": {"Y–Y": 3.78}, "lowest_mixture_of_other_formulas": [{"formula": "N2", "space_group": "Pa-3", "share_of_atoms": 0.364, "formation_energy_eV_per_atom": -0.016, "structure_is_from": "the Materials Project"}, {"formula": "YN", "space_group": "Fm-3m", "share_of_atoms": 0.364, "formation_energy_eV_per_atom": -1.959, "structure_is_from": "the Materials Project"}, {"formula": "C", "share_of_atoms": 0.273}], "energy_above_that_mixture_meV_per_atom": -217}, "structure": {"cell": {"a": 14.299, "b": 3.779, "c": 5.22, "beta": 95.95}, "sites": [["Y", "4i", 0.1342, 0, 0.5704], ["C", "2a", 0, 0, 0], ["C", "4i", 0.3284, 0, 0.9057], ["N", "4i", 0.0118, 0, 0.2354], ["N", "4i", 0.31, 0, 0.6682], ["N", "4i", 0.3434, 0, 0.1377]], "relaxed_in": "r²SCAN", "before_relaxation": {"source": "a calculated one from the Materials Cloud three-dimensional crystals database, as copied in the data set Massive Atomic Diversity", "space_group": "C2/m", "cell": {"a": 14.109, "b": 3.741, "c": 5.208, "beta": 95.48}, "sites": [["Y", "4i", 0.1342, 0, 0.5704], ["C", "2a", 0, 0, 0], ["C", "4i", 0.3284, 0, 0.9049], ["N", "4i", 0.0129, 0, 0.2367], ["N", "4i", 0.3095, 0, 0.6662], ["N", "4i", 0.344, 0, 0.1382]]}}, "notes_on_the_results": {"notes": ["Through its 7 N, Y shares edges with 5 Y. That count leaves out C.", "Another structure of this formula, one from the Materials Project in space group R-3c, lies 7 meV per atom above the crystal.", "The relaxed crystal is itself among the listed phases, one built by analogy with a form of Tm₂C₃N₆.", "No moments survive from a start with parallel spins.", "The band gap is indirect, from the zone-boundary point k = (1, 0, 0) to a point near k = (0.95, 0.45, 0). The least direct gap lies at a point near k = (0.95, 0.4, 0). Here k is in the reciprocal axes of the conventional cell."]}, "run_times": {"relaxation_and_ground_state": ["r²SCAN single point, 2 runs (11 atoms): 7 s (72 k-points, spin-polarised) and 10 s (288 k-points) on 4 vCPUs.", "r²SCAN relaxation (11 atoms, 72 k-points, 5 steps): 9 s on 4 vCPUs (Intel Xeon 6975P-C).", "r²SCAN single point with band energies, 3 runs (11 atoms, 72 k-points): from 5 s (bands at 40 k-points) to 13 s (bands at 45 k-points) on 4 vCPUs, summing to 26 s.", "Together these used 3.5 vCPU-minutes."]}}